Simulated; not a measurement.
{"material": "anatase TiO₂ with 1 Zr for Ti in 8 formula units, as a (001) film at −2% biaxial strain", "wanted": "its permittivity, soft modes and gap, as a capacitor's dielectric", "series": ["anatase TiO₂ with 1 Zr for Ti in 8 formula units, as a (hkl) film at −2% biaxial strain: the film's plane changes", "anatase TiO₂ with 1 Zr for Ti in 8 formula units, as a (001) film under biaxial strain: the strain changes", "anatase TiO₂ with 1 M for Ti in 8 formula units, as a (001) film at −2% biaxial strain: M changes"], "method": "Plane-wave PAW DFT in VASP 6.6.1 (a patched build, r10), at 0 K and without spin, in a neutral periodic cell, Ti₇ZrO₁₆. It has a cutoff of 600 eV, mostly the GW potentials, a correction for Pulay stress, and 8 k-points, moved a quarter of a step off Γ. The learned potential PET-MAD searched for distortions from 33 shaken starts, and PBEsol relaxed its lowest 2 minima and went on from the lowest. Each functional relaxed the atoms and the lattice itself, and went on downhill wherever a vibration at Γ was unstable, alone or with a strain, whose stiffness was taken from the learned potential. So only distortions with this cell's period were tried. The film is a bulk cell with no surfaces, which can stretch and shear out of its plane. Its strain is counted from the stress-free cell's lattice in the same functional, with the shear that its dopants' order gives it, and is positive in tension. Force constants are by central differences: along all 69 directions in PBEsol, and along the soft and polar ones (14 in r²SCAN+rVV10 and 17 in the LDA) in the others, with PBEsol's between the rest. Optical permittivities and Born charges are by perturbation theory, which VASP doesn't have for meta-GGAs. So each permittivity that is labelled r²SCAN+rVV10 has that functional's structure and forces, but PBEsol's optical part and Born charges on that structure. For fields of 1 MV/cm, the atoms are relaxed at fixed strain under the field's forces on their zero-field Born charges, with the symmetry that the field leaves. Gaps are on a finer mesh through Γ. A hybrid's is for the r²SCAN+rVV10 structure, as PBEsol's gap there plus the hybrid's change from it on a coarse mesh. The dielectric-dependent hybrid is PBE0 with its share of exact exchange set to 1 over PBEsol's mean optical permittivity there.", "definitions": "Permittivities are relative and at fixed strain, for one domain with classical ions at 0 K, and have no part from moving walls, hopping defects or carriers. a, b and c are the conventional axes of the ideal anatase structure, as this cell deforms them. Where it shears them, values along a, b and c are along the three perpendicular directions that lie nearest to them. A mean is a third of the trace. A numerical range is for every force constant being 0.1 eV/Å² stiffer or softer, and a permittivity is given as over a value where a direction that carries a dipole is too flat to resolve. The permittivity between two fields is the change in electric displacement over the change in field, each applied to the relaxed cell. An axis's soft mode is the lowest transverse vibration that gives at least a tenth of the ions' permittivity along it, or else the one that gives most. Where several give about a tenth, a slight change in the forces can change which that is. Even with no strain, a film's plane can split equal vibrations, and so their share. A negative frequency is an imaginary one. A polar distortion is one that allows a polarisation which the ions on their ideal sites wouldn't, and may be only a dopant's off-centring. Shifts are from the nearest ideal sites, less the anions' mean shift. Their polarisation has no part from the electrons, and includes that of the atoms that move around a dopant or vacancy, which isn't ferroelectricity. Space groups hold within 0.012 Å, and coordinations are Hoppe's effective ones. A cell's framework is the bonds of the cations on Ti's sites, up to 1.3 times each one's mean length. The cell counts as its phase while it keeps most of the ideal framework's bonds, gains few others, and keeps roughly its shape, so it may be tilted, distorted, or rebuilt around a dopant.", "known_errors": ["Against measurements, where the first method is judged by marks that were set beforehand. In these checks alone, a cell with any polar distortion counts as having a 1/ε of 0, since none of the measured crystals is ferroelectric.", "1/ε of rutile, anatase, SnO₂ and GeO₂ at room temperature, in r²SCAN+rVV10, PBEsol and the LDA: 7 values are off by a mean 27%, 31% and 21%, or with signs −23%, −31% and −19% (mark 20%). That misses.", "1/ε of rutile, titanates and BaZrO₃ under 50 K, in r²SCAN+rVV10, PBEsol and the LDA: 6 values are off by a mean 32%, 49% and 31%, or with signs −27%, −49% and −2.7% (mark 20%). That misses.", "1/ε between undoped oxides or their axes, in r²SCAN+rVV10, PBEsol and the LDA: 20 changes are off by 23%, 24% and 26% of their mean size (mark 50%); the sign is right in 20, 20 and 20 of 20 (mark 80%). That passes. Scored again afterwards, with each polar cell's own permittivity: 20 changes are off by 24%, 26% and 26% of their mean size; the sign is right in 20, 19 and 20 of 20.", "1/ε with doping or alloying, in rutile, perovskites and MgO, where Al in rutile has only a sign, in r²SCAN+rVV10, PBEsol and the LDA: 7 changes are off by 132%, 122% and 136% of their mean size (mark 50%); the sign is right in 8, 5 and 7 of 10 (mark 80%). That misses. Scored again afterwards, with each polar cell's own permittivity: 7 changes are off by 62%, 72% and 63% of their mean size; the sign is right in 8, 6 and 7 of 10.", "Anatase's soft mode under strain, with no measurement on strained rutile, in r²SCAN+rVV10, PBEsol and the LDA: 3 changes are off by 113%, 121% and 62% of their mean size (mark 50%); the sign is right in 3, 3 and 3 of 3 (mark 100%). That misses.", "SrTiO₃'s permittivity between ±1 MV/cm at room temperature, from a fit that is probably extrapolated, and which of two directions in rutile a field lowers more, in r²SCAN+rVV10, PBEsol and the LDA: 1 value is off by 39%, 54% and 17%, or with signs 39%, 54% and 17% (mark 30%); the sign is right in 1, 1 and 1 of 1 (mark 100%). That misses.", "Undoped oxides' soft modes at room temperature, in r²SCAN+rVV10, PBEsol and the LDA: 11 values are off by a mean 17%, 27% and 15%, or with signs −14%, −27% and −9% (mark 15%). That misses.", "Lattice constants from rutile to RuO₂, IrO₂ and SnO₂, in r²SCAN+rVV10, PBEsol and the LDA: 6 changes are off by 10%, 17% and 16% of their mean size (mark 20%); the sign is right in 6, 6 and 6 of 6 (mark 100%). That passes.", "Undoped oxides' lattice constants at room temperature, in r²SCAN+rVV10, PBEsol and the LDA: 12 values are off by a mean 0.2%, 0.3% and 1.2%, or with signs −0.2%, −0.3% and −1.2% (mark 0.5%). That passes.", "Undoped oxides' optical permittivity, which for the first method is PBEsol's on its structure, in r²SCAN+rVV10, PBEsol and the LDA: 7 values are off by a mean 15%, 16% and 15%, or with signs 15%, 16% and 15% (mark 10%). That misses.", "Undoped oxides' gaps, mostly optical ones, in HSE06, the dielectric-dependent hybrid, r²SCAN+rVV10, PBEsol and the LDA: 18 values are off by a mean 8%, 6%, 29%, 42% and 40%, or with signs −2.6%, 3.0%, −29%, −42% and −40% (mark 10%); 11 changes are off by 38%, 20%, 38%, 48% and 43% of their mean size (mark 50%); the sign is right in 10, 11, 10, 9 and 10 of 11 (mark 80%). That passes.", "A ferroelectric cell's permittivity is that of one frozen domain. So a dopant or strain that makes it more polar can lower it here, and yet raise it at room temperature, by bringing the Curie point nearer. No such permittivity has a check against measurements.", "A finer k-mesh moved a soft mode's force constant by up to 0.1 eV/Å² in rutile, anatase and SrTiO₃, which is about 3% of a permittivity of 100, and 30% of one of 1,000. Equivalent axes can differ by as much. Four cases were repeated whole on finer meshes, which moved their gaps by under 1%.", "In the first 63 repeats in Quantum ESPRESSO, with other potentials, PBEsol's 1/ε differed by a median 3%. Soft crystals differed more: KTaO₃'s permittivity was about 330 here and 2,500 there, and BaO's 109 and 75.", "A doped cell is one arrangement, and not an average over them. So the arrangement, and the cell's shape, can decide the sign of a change, and of a trend with the share.", "The learned potential slightly favours polar forms. Of the first 135 cells that were searched again from another seed, two ended lower, by 1 and 4 meV per formula unit. "], "doubts": ["Some of these results are doubtful; see the notes after them."], "static_permittivity_normal_to_the_film": {"r²SCAN+rVV10": 25.8, "PBEsol": 27.3, "LDA": 24.8}, "static_permittivity_along_a_b_c": {"r²SCAN+rVV10": [41.7, 41.7, 25.8], "PBEsol": [44.7, 44.7, 27.3], "LDA": [37.8, 37.8, 24.8]}, "mean_static_permittivity": {"r²SCAN+rVV10": 36.4, "PBEsol": 38.9, "LDA": 33.5}, "optical_permittivity_along_a_b_c": {"PBEsol on the r²SCAN+rVV10 structure": [6.51, 6.51, 5.82], "PBEsol": [6.49, 6.49, 5.82], "LDA": [6.5, 6.5, 5.84]}, "normal to the film": {"static_permittivity's_numerical_range": {"r²SCAN+rVV10": [25.5, 26.1], "PBEsol": [27.0, 27.6], "LDA": [24.5, 25.1]}, "permittivity_between_fields_of_±1_MV_per_cm": {"r²SCAN+rVV10": 25.8, "PBEsol": 27.3, "LDA": 24.7}, "polarisation_gained_in_each_field_uC_per_cm2": {"r²SCAN+rVV10": [2.2, 2.2], "PBEsol": [2.33, 2.33], "LDA": [2.1, 2.1]}, "energy_stored_in_each_field_J_per_cm3": {"r²SCAN+rVV10": [1.09, 1.1], "PBEsol": [1.16, 1.16], "LDA": [1.05, 1.05]}}, "soft_mode_along_a_b_c_per_cm": {"r²SCAN+rVV10": [263, 263, 297], "PBEsol": [252, 252, 287], "LDA": [259, 259, 301]}, "its_share_of_the_ions'_permittivity": {"r²SCAN+rVV10": [0.38, 0.12, 0.43], "PBEsol": [0.24, 0.24, 0.45], "LDA": [0.17, 0.17, 0.33]}, "the_cell's_lowest_and_highest_optical_vibration_per_cm": {"PBEsol": [-7, 859]}, "gap_eV": {"r²SCAN+rVV10": 2.78, "PBEsol": 2.37, "LDA": 2.36, "HSE06": 3.93, "dielectric-dependent hybrid": 3.81}, "dielectric-dependent_hybrid's_share_of_exact_exchange": 0.159, "space_group": {"r²SCAN+rVV10": "P1, barely polar", "PBEsol": "P2, barely polar", "LDA": "P2, barely polar"}, "a_b_c_A": {"r²SCAN+rVV10": [3.725, 3.725, 9.993], "PBEsol": [3.72, 3.72, 10.031], "LDA": [3.693, 3.693, 9.941]}, "angles_deg": {"r²SCAN+rVV10": [90.0, 90.0, 90.0], "PBEsol": [89.9, 89.9, 90.0], "LDA": [89.3, 89.3, 90.0]}, "volume_per_formula_unit_A3": {"r²SCAN+rVV10": 34.67, "PBEsol": 34.7, "LDA": 33.89}, "mean_polar_shift_of_Ti_along_a_b_c_A": {"r²SCAN+rVV10": [0.0, 0.0, 0.0], "PBEsol": [0.001, -0.001, 0.0], "LDA": [0.009, -0.009, 0.0]}, "polarisation_of_the_ions'_shifts_by_formal_charges_uC_per_cm2": {"r²SCAN+rVV10": 0.0, "PBEsol": 0.1, "LDA": 0.5}, "saddles_that_it_left": {"r²SCAN+rVV10": ["P2, with a vibration of 44i per cm, for a gain of 0.23 meV per formula unit"]}, "as_a_film": {"normal_along_a_b_c": [0.0, 0.0, 1.0], "mean_stress_in_the_plane_GPa": {"r²SCAN+rVV10": -5.7, "PBEsol": -5.4, "LDA": -5.2}, "energy_over_the_stress-free_cell_meV_per_formula_unit": {"r²SCAN+rVV10": 25.6, "PBEsol": 24.0, "LDA": 24.4}}, "what_explains_them_in_r²SCAN+rVV10": {"by_element": {"Ti": {"mean_bond_A": 1.934, "shortest_bond_A": 1.878, "coordination": 5.8, "largest_shift_A": 0.08, "mean_PBEsol_born_charge_along_a_b_c_e": [6.49, 6.49, 5.4]}, "Zr": {"mean_bond_A": 2.049, "shortest_bond_A": 2.018, "coordination": 5.9, "largest_shift_A": 0.0, "mean_PBEsol_born_charge_along_a_b_c_e": [5.87, 5.87, 5.68]}, "O": {"largest_shift_A": 0.2, "mean_PBEsol_born_charge_along_a_b_c_e": [-3.21, -3.21, -2.72]}}, "framework's_bonds": {"ideal": 48, "lost": 0, "new": 0}, "valence_edge": {"over_the_mean_potential_at_the_oxygen_cores_eV": 122.21, "elements'_shares": {"O": 0.97}}, "conduction_edge": {"over_the_mean_potential_at_the_oxygen_cores_eV": 124.98, "elements'_shares": {"Ti": 0.97}}}, "changes": {"from": "anatase TiO₂ with 1 Zr for Ti in 8 formula units, as a (001) film at 0% biaxial strain", "1000 over the static permittivity normal to the film": {"r²SCAN+rVV10": 0.0, "PBEsol": 0.1, "LDA": 0.6, "methods_agree_on_the_sign": "too close to tell"}, "1000 over the mean static permittivity": {"r²SCAN+rVV10": 11.2, "PBEsol": 11.8, "LDA": 10.1, "methods_agree_on_the_sign": "yes"}, "the permittivity between fields of ±1 MV/cm normal to the film": {"r²SCAN+rVV10": 0.0, "PBEsol": 0.1, "LDA": -0.4, "methods_agree_on_the_sign": "too close to tell"}, "the gap, in eV": {"r²SCAN+rVV10": 0.24, "PBEsol": 0.22, "LDA": 0.24, "HSE06": 0.25, "dielectric-dependent hybrid": 0.25, "methods_agree_on_the_sign": "yes"}}, "a_further_search": "A search three times as long as the first, from another seed, ended no more than 0.5 meV per formula unit lower in PBEsol.", "r²SCAN+rVV10_structure": {"cell_A": [[3.725, 3.725, 0.0], [3.725, -3.725, 0.0], [-0.004, -0.004, -9.993]], "fractional_positions": {"Ti": "0.0001 0.4997 0.5000; 0.2466 0.2516 0.2427; 0.0000 0.0001 0.9992; 0.2484 0.7466 0.7573; 0.7512 0.2538 0.7573; 0.7538 0.7487 0.2427; 0.5000 0.5000 0.0008", "Zr": "0.4999 0.9996 0.5000", "O": "0.0007 0.5005 0.2888; 0.9994 0.5005 0.7112; 0.9999 0.0002 0.7985; 0.5002 0.0001 0.2860; 0.2494 0.2511 0.0434; 0.2234 0.2427 0.4442; 0.4996 0.0002 0.7140; 0.0000 0.0003 0.1981; 0.2571 0.7230 0.5558; 0.2490 0.7495 0.9566; 0.4997 0.5001 0.8019; 0.7435 0.2758 0.5558; 0.7507 0.7491 0.0434; 0.7762 0.7562 0.4442; 0.7509 0.2507 0.9566; 0.5004 0.5000 0.2015"}}, "notes_on_the_results": {"doubts": ["In PBEsol and the LDA a vibration is so flat that the space group, and the directions of any tilts or polarisation, aren't settled."]}, "run_times": ["a search with the learned potential PET-MAD, 3 runs (24 atoms): 76 to 174 s each on 16 vCPUs (AMD EPYC).", "PBEsol relaxation in VASP, 7 runs (24 atoms): 118 to 397 s each on 16 vCPUs (AMD EPYC, Intel Xeon).", "PBEsol forces on displaced atoms in VASP, 4 runs (24 atoms): 900 to 1,343 s each on 16 vCPUs (AMD EPYC).", "r²SCAN+rVV10 relaxation in VASP, 4 runs (24 atoms): 409 to 1,313 s each on 16 vCPUs (AMD EPYC, Intel Xeon).", "PBEsol permittivity and Born charges by perturbation theory in VASP, 3 runs (24 atoms): 604 to 1,079 s each on 16 vCPUs (AMD EPYC, Intel Xeon).", "r²SCAN+rVV10 forces on displaced atoms in VASP, 11 runs (24 atoms): 359 to 1,147 s each on 16 vCPUs (AMD EPYC, Intel Xeon).", "r²SCAN+rVV10 relaxation under constant forces in VASP, 3 runs (24 atoms): 656 to 1,331 s each on 16 vCPUs (AMD EPYC, Intel Xeon).", "r²SCAN+rVV10 levels on a fine mesh in VASP (24 atoms): 712 s on 16 vCPUs (AMD EPYC).", "PBEsol relaxation under constant forces in VASP (24 atoms): 188 s on 16 vCPUs (AMD EPYC).", "PBEsol levels on a fine mesh in VASP, 3 runs (24 atoms): 236 to 360 s each on 16 vCPUs (AMD EPYC).", "LDA relaxation in VASP, 2 runs (24 atoms): 184 to 427 s each on 16 vCPUs (AMD EPYC).", "LDA forces on displaced atoms in VASP, 4 runs (24 atoms): 82 to 950 s each on 16 vCPUs (AMD EPYC, Intel Xeon).", "LDA permittivity and Born charges by perturbation theory in VASP (24 atoms): 595 s on 16 vCPUs (Intel Xeon).", "LDA relaxation under constant forces in VASP (24 atoms): 279 s on 16 vCPUs (Intel Xeon).", "LDA levels on a fine mesh in VASP (24 atoms): 268 s on 16 vCPUs (AMD EPYC).", "HSE06 single point in VASP, 2 runs (24 atoms): 571 to 811 s each on 32 vCPUs (AMD EPYC, Intel Xeon).", "dielectric-dependent hybrid single point in VASP (24 atoms): 433 s on 32 vCPUs (Intel Xeon)."]}